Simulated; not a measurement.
{"series": "dissociative adsorption, as the crystal changes (reaction: PH₃(g) → PH₂* + H*; face: (10-10); cover of the other sites: none; site: two bonded surface atoms)", "what_changes": "the crystal", "about": "These values are gathered from the members' own records, and the series may have further members that aren't given here. A pair of members is compared in the methods that have both. The methods disagree on it if two put it in opposite orders, each by more than any stated margin, and it's otherwise too close to tell if one is within that margin. Signs are counted likewise. A percentage is null where the mean size is within the margin. Agreement between methods doesn't show that they're right.", "quantities": [{"quantity": "the barrier from the lowest earlier minimum on the surface to the saddle, in eV", "methods_and_checks": ["Plane-wave PAW DFT on slabs in the DFT code, with no zero-point terms. A learned potential proposed the structures, r²SCAN+rVV10 converged them, and any other method is a single point on those. This sort of step missed our check against measurements. Against 3 measured activation energies of hydrides' and HCl's sticking on Si(001) and Ge(001), with zero-point terms added and the lowest of our mechanisms for each, r²SCAN+rVV10 was off by 0.33 eV on average (98% of their mean size), and too low in each. On the same structures the error was 0.26 eV (77%) in HSE06-D3(BJ), 0.21 eV (62%) in rev-vdW-DF2, 0.19 eV (57%) in RPBE. An apparent activation energy of sticking is only a rough measure of the saddle's energy from the gas. RPBE has no dispersion term, so can put a state that dispersion binds, as it does a large adsorbed molecule, far too high. The methods' agreement is therefore also counted without it."], "members": [{"member": "GaN, at two bonded surface atoms (bare Ga and bare N)", "r²SCAN+rVV10": 0.85, "HSE06-D3(BJ)": 0.87, "rev-vdW-DF2": 0.81, "RPBE": 0.77, "ωB97M-V": 1.03}, {"member": "InN, at two bonded surface atoms (bare In and bare N)", "note": "Its reaction energy is for the product in which PH₂ goes to the In atom and H to the N atom, and its other values are for a path on which PH₂ goes to the N atom and H to the In atom.", "r²SCAN+rVV10": 0.7, "HSE06-D3(BJ)": 0.73, "rev-vdW-DF2": 0.77, "RPBE": 0.81}], "agreement": {"margin": 0.03, "all methods but RPBE": {"on_each_member's_sign": {"agree": 2, "disagree": 0}, "on_each_pair's_order": {"agree": 1, "disagree": 0}}, "all methods": {"on_each_member's_sign": {"agree": 2, "disagree": 0}, "on_each_pair's_order": {"agree": 0, "disagree": 1}}, "HSE06-D3(BJ) against r²SCAN+rVV10": {"on_each_member's_sign": {"agree": 2, "disagree": 0}, "on_each_pair's_order": {"agree": 1, "disagree": 0}, "mean_difference": 0.025, "mean_absolute_difference_as_percent_of_the_mean_size": 3.2, "mean_absolute_difference_in_changes_between_members_as_percent_of_their_mean_size": 6.7}, "rev-vdW-DF2 against r²SCAN+rVV10": {"on_each_member's_sign": {"agree": 2, "disagree": 0}, "on_each_pair's_order": {"agree": 1, "disagree": 0}, "mean_difference": 0.015, "mean_absolute_difference_as_percent_of_the_mean_size": 7.1, "mean_absolute_difference_in_changes_between_members_as_percent_of_their_mean_size": 73.3}, "RPBE against r²SCAN+rVV10": {"on_each_member's_sign": {"agree": 2, "disagree": 0}, "on_each_pair's_order": {"agree": 0, "disagree": 1}, "mean_difference": 0.015, "mean_absolute_difference_as_percent_of_the_mean_size": 12.3, "mean_absolute_difference_in_changes_between_members_as_percent_of_their_mean_size": 126.7}}}, {"quantity": "the largest rise on the whole way from the reactants to the products, any desorption included, in eV", "methods_and_checks": ["Plane-wave PAW DFT on slabs in the DFT code, with no zero-point terms. A learned potential proposed the structures, r²SCAN+rVV10 converged them, and any other method is a single point on those. This sort of step missed our check against measurements. Against 3 measured activation energies of hydrides' and HCl's sticking on Si(001) and Ge(001), with zero-point terms added and the lowest of our mechanisms for each, r²SCAN+rVV10 was off by 0.33 eV on average (98% of their mean size), and too low in each. On the same structures the error was 0.26 eV (77%) in HSE06-D3(BJ), 0.21 eV (62%) in rev-vdW-DF2, 0.19 eV (57%) in RPBE. An apparent activation energy of sticking is only a rough measure of the saddle's energy from the gas. RPBE has no dispersion term, so can put a state that dispersion binds, as it does a large adsorbed molecule, far too high. The methods' agreement is therefore also counted without it."], "members": [{"member": "GaN, at two bonded surface atoms (bare Ga and bare N)", "r²SCAN+rVV10": 0.85, "HSE06-D3(BJ)": 0.87, "rev-vdW-DF2": 0.81, "RPBE": 0.77, "ωB97M-V": 1.03}, {"member": "InN, at two bonded surface atoms (bare In and bare N)", "note": "Its reaction energy is for the product in which PH₂ goes to the In atom and H to the N atom, and its other values are for a path on which PH₂ goes to the N atom and H to the In atom.", "r²SCAN+rVV10": 0.7, "HSE06-D3(BJ)": 0.73, "rev-vdW-DF2": 0.77, "RPBE": 0.81}], "agreement": {"margin": 0.03, "all methods but RPBE": {"on_each_member's_sign": {"agree": 2, "disagree": 0}, "on_each_pair's_order": {"agree": 1, "disagree": 0}}, "all methods": {"on_each_member's_sign": {"agree": 2, "disagree": 0}, "on_each_pair's_order": {"agree": 0, "disagree": 1}}, "HSE06-D3(BJ) against r²SCAN+rVV10": {"on_each_member's_sign": {"agree": 2, "disagree": 0}, "on_each_pair's_order": {"agree": 1, "disagree": 0}, "mean_difference": 0.025, "mean_absolute_difference_as_percent_of_the_mean_size": 3.2, "mean_absolute_difference_in_changes_between_members_as_percent_of_their_mean_size": 6.7}, "rev-vdW-DF2 against r²SCAN+rVV10": {"on_each_member's_sign": {"agree": 2, "disagree": 0}, "on_each_pair's_order": {"agree": 1, "disagree": 0}, "mean_difference": 0.015, "mean_absolute_difference_as_percent_of_the_mean_size": 7.1, "mean_absolute_difference_in_changes_between_members_as_percent_of_their_mean_size": 73.3}, "RPBE against r²SCAN+rVV10": {"on_each_member's_sign": {"agree": 2, "disagree": 0}, "on_each_pair's_order": {"agree": 0, "disagree": 1}, "mean_difference": 0.015, "mean_absolute_difference_as_percent_of_the_mean_size": 12.3, "mean_absolute_difference_in_changes_between_members_as_percent_of_their_mean_size": 126.7}}}, {"quantity": "the saddle's energy from the gas, in eV", "methods_and_checks": ["Plane-wave PAW DFT on slabs in the DFT code, with no zero-point terms. A learned potential proposed the structures, r²SCAN+rVV10 converged them, and any other method is a single point on those. This sort of step missed our check against measurements. Against 3 measured activation energies of hydrides' and HCl's sticking on Si(001) and Ge(001), with zero-point terms added and the lowest of our mechanisms for each, r²SCAN+rVV10 was off by 0.33 eV on average (98% of their mean size), and too low in each. On the same structures the error was 0.26 eV (77%) in HSE06-D3(BJ), 0.21 eV (62%) in rev-vdW-DF2, 0.19 eV (57%) in RPBE. An apparent activation energy of sticking is only a rough measure of the saddle's energy from the gas. RPBE has no dispersion term, so can put a state that dispersion binds, as it does a large adsorbed molecule, far too high. The methods' agreement is therefore also counted without it."], "members": [{"member": "GaN, at two bonded surface atoms (bare Ga and bare N)", "r²SCAN+rVV10": -0.19, "HSE06-D3(BJ)": -0.26, "rev-vdW-DF2": -0.1, "RPBE": 0.36, "ωB97M-V": 0.05}, {"member": "InN, at two bonded surface atoms (bare In and bare N)", "note": "Its reaction energy is for the product in which PH₂ goes to the In atom and H to the N atom, and its other values are for a path on which PH₂ goes to the N atom and H to the In atom.", "r²SCAN+rVV10": -0.51, "HSE06-D3(BJ)": -0.51, "rev-vdW-DF2": -0.4, "RPBE": 0.19}], "agreement": {"margin": 0.03, "all methods but RPBE": {"on_each_member's_sign": {"agree": 1, "disagree": 1}, "on_each_pair's_order": {"agree": 1, "disagree": 0}}, "all methods": {"on_each_member's_sign": {"agree": 0, "disagree": 2}, "on_each_pair's_order": {"agree": 1, "disagree": 0}}, "HSE06-D3(BJ) against r²SCAN+rVV10": {"on_each_member's_sign": {"agree": 2, "disagree": 0}, "on_each_pair's_order": {"agree": 1, "disagree": 0}, "mean_difference": -0.035, "mean_absolute_difference_as_percent_of_the_mean_size": 10.0, "mean_absolute_difference_in_changes_between_members_as_percent_of_their_mean_size": 21.9}, "rev-vdW-DF2 against r²SCAN+rVV10": {"on_each_member's_sign": {"agree": 2, "disagree": 0}, "on_each_pair's_order": {"agree": 1, "disagree": 0}, "mean_difference": 0.1, "mean_absolute_difference_as_percent_of_the_mean_size": 28.6, "mean_absolute_difference_in_changes_between_members_as_percent_of_their_mean_size": 6.2}, "RPBE against r²SCAN+rVV10": {"on_each_member's_sign": {"agree": 0, "disagree": 2}, "on_each_pair's_order": {"agree": 1, "disagree": 0}, "mean_difference": 0.625, "mean_absolute_difference_as_percent_of_the_mean_size": 178.6, "mean_absolute_difference_in_changes_between_members_as_percent_of_their_mean_size": 46.9}}}, {"quantity": "the adsorption energy, in eV", "methods_and_checks": ["Plane-wave PAW DFT on slabs in the DFT code, with no zero-point terms. A learned potential proposed the structures, r²SCAN+rVV10 converged them, and any other method is a single point on those. This sort of step missed our check against measurements. Against 3 measured activation energies of hydrides' and HCl's sticking on Si(001) and Ge(001), with zero-point terms added and the lowest of our mechanisms for each, r²SCAN+rVV10 was off by 0.33 eV on average (98% of their mean size), and too low in each. On the same structures the error was 0.26 eV (77%) in HSE06-D3(BJ), 0.21 eV (62%) in rev-vdW-DF2, 0.19 eV (57%) in RPBE. An apparent activation energy of sticking is only a rough measure of the saddle's energy from the gas. RPBE has no dispersion term, so can put a state that dispersion binds, as it does a large adsorbed molecule, far too high. The methods' agreement is therefore also counted without it."], "members": [{"member": "GaN, at two bonded surface atoms (bare Ga and bare N)", "r²SCAN+rVV10": -1.04, "HSE06-D3(BJ)": -1.13, "rev-vdW-DF2": -0.92, "RPBE": -0.42, "ωB97M-V": -0.99}, {"member": "InN, at two bonded surface atoms (bare In and bare N)", "note": "Its reaction energy is for the product in which PH₂ goes to the In atom and H to the N atom, and its other values are for a path on which PH₂ goes to the N atom and H to the In atom.", "r²SCAN+rVV10": -1.21, "HSE06-D3(BJ)": -1.23, "rev-vdW-DF2": -1.17, "RPBE": -0.61}], "agreement": {"margin": 0.03, "all methods but RPBE": {"on_each_member's_sign": {"agree": 2, "disagree": 0}, "on_each_pair's_order": {"agree": 1, "disagree": 0}}, "all methods": {"on_each_member's_sign": {"agree": 2, "disagree": 0}, "on_each_pair's_order": {"agree": 1, "disagree": 0}}, "HSE06-D3(BJ) against r²SCAN+rVV10": {"on_each_member's_sign": {"agree": 2, "disagree": 0}, "on_each_pair's_order": {"agree": 1, "disagree": 0}, "mean_difference": -0.055, "mean_absolute_difference_as_percent_of_the_mean_size": 4.9, "mean_absolute_difference_in_changes_between_members_as_percent_of_their_mean_size": 41.2}, "rev-vdW-DF2 against r²SCAN+rVV10": {"on_each_member's_sign": {"agree": 2, "disagree": 0}, "on_each_pair's_order": {"agree": 1, "disagree": 0}, "mean_difference": 0.08, "mean_absolute_difference_as_percent_of_the_mean_size": 7.1, "mean_absolute_difference_in_changes_between_members_as_percent_of_their_mean_size": 47.1}, "RPBE against r²SCAN+rVV10": {"on_each_member's_sign": {"agree": 2, "disagree": 0}, "on_each_pair's_order": {"agree": 1, "disagree": 0}, "mean_difference": 0.61, "mean_absolute_difference_as_percent_of_the_mean_size": 54.2, "mean_absolute_difference_in_changes_between_members_as_percent_of_their_mean_size": 11.8}}}, {"quantity": "the reaction energy, in eV", "methods_and_checks": ["Plane-wave PAW DFT on slabs in the DFT code, with no zero-point terms. A learned potential proposed the structures, r²SCAN+rVV10 converged them, and any other method is a single point on those. This sort of step missed our check against measurements. Against 3 measured activation energies of hydrides' and HCl's sticking on Si(001) and Ge(001), with zero-point terms added and the lowest of our mechanisms for each, r²SCAN+rVV10 was off by 0.33 eV on average (98% of their mean size), and too low in each. On the same structures the error was 0.26 eV (77%) in HSE06-D3(BJ), 0.21 eV (62%) in rev-vdW-DF2, 0.19 eV (57%) in RPBE. An apparent activation energy of sticking is only a rough measure of the saddle's energy from the gas. RPBE has no dispersion term, so can put a state that dispersion binds, as it does a large adsorbed molecule, far too high. The methods' agreement is therefore also counted without it."], "members": [{"member": "GaN, at two bonded surface atoms (bare Ga and bare N)", "r²SCAN+rVV10": -2.38, "HSE06-D3(BJ)": -2.54, "rev-vdW-DF2": -2.19, "RPBE": -1.76, "ωB97M-V": -2.42}, {"member": "InN, at two bonded surface atoms (bare In and bare N)", "note": "Its reaction energy is for the product in which PH₂ goes to the In atom and H to the N atom, and its other values are for a path on which PH₂ goes to the N atom and H to the In atom.", "r²SCAN+rVV10": -2.56, "HSE06-D3(BJ)": -2.74, "rev-vdW-DF2": -2.32, "RPBE": -1.96}], "agreement": {"margin": 0.03, "all methods but RPBE": {"on_each_member's_sign": {"agree": 2, "disagree": 0}, "on_each_pair's_order": {"agree": 1, "disagree": 0}}, "all methods": {"on_each_member's_sign": {"agree": 2, "disagree": 0}, "on_each_pair's_order": {"agree": 1, "disagree": 0}}, "HSE06-D3(BJ) against r²SCAN+rVV10": {"on_each_member's_sign": {"agree": 2, "disagree": 0}, "on_each_pair's_order": {"agree": 1, "disagree": 0}, "mean_difference": -0.17, "mean_absolute_difference_as_percent_of_the_mean_size": 6.9, "mean_absolute_difference_in_changes_between_members_as_percent_of_their_mean_size": 11.1}, "rev-vdW-DF2 against r²SCAN+rVV10": {"on_each_member's_sign": {"agree": 2, "disagree": 0}, "on_each_pair's_order": {"agree": 1, "disagree": 0}, "mean_difference": 0.215, "mean_absolute_difference_as_percent_of_the_mean_size": 8.7, "mean_absolute_difference_in_changes_between_members_as_percent_of_their_mean_size": 27.8}, "RPBE against r²SCAN+rVV10": {"on_each_member's_sign": {"agree": 2, "disagree": 0}, "on_each_pair's_order": {"agree": 1, "disagree": 0}, "mean_difference": 0.61, "mean_absolute_difference_as_percent_of_the_mean_size": 24.7, "mean_absolute_difference_in_changes_between_members_as_percent_of_their_mean_size": 11.1}}}]}